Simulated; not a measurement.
{"formula": "Sr2AuZn", "space_group": "Amm2", "property": "orbital make-up of the electronic states", "method": {"name": "r²SCAN, with Löwdin's projections of the states", "program": "our DFT code", "known_error": "In our tests on 61 crystals, our DFT code and VASP agreed within 0.05 eV on a centre and 1 point on a share nine times in ten, but another choice of orbitals often changes a share by 10 to 60% of itself, and typically moves a centre by 0.1 eV, or by 0.3 for an early metal's d and 0.7 for a metal's p."}, "notes": ["Our DFT code projects the states on free atoms' orbitals, made orthogonal by Löwdin's method, and our own script averages over energy, so counts and shares are approximate.", "A shell's centre is the mean energy of the middle 80% of its filled states, over all its element's atoms, and its marks are the means around their 10% and 90% points. Its count includes its share of the bonds, so a formally empty shell has one too.", "In our tests against measurement (in arXiv:1505.05245 and arXiv:2007.11150), r²SCAN put the d states of Zn and Cd 1.6 to 3.2 eV too high.", "Energies are from the Fermi level, and states are counted down to −12 eV, or −17 for Zn 3d. A shell may have gaps between its marks, so its centre is a mean and needn't be a level. Weight in a distant band can pull a mark far out, and the centre too.", "Densities of states are of both spins, and are converged to about 5%, except beside narrow peaks and in dips. Those at the Fermi level are averaged over about 0.1 eV, so beside a steep edge they take in its tail.", "The empty d shell of Sr is projected on for the shares, and not for the counts.", "The d shell of Sr is wide enough to take in part of the neighbours' states, so its weight at the Fermi level can be too high.", "These states are calculated without spin–orbit coupling, which would split Au 5d."], "caution": "Some of these results are doubtful; see the notes after them.", "values": {"filled_shells": {"Au 5d": {"electrons_per_atom": 9.9, "centre_eV": -4.76, "lower_mark_eV": -5.2, "upper_mark_eV": -4.4}, "Zn 3d": {"electrons_per_atom": 10.0, "centre_eV": -7.5, "lower_mark_eV": -7.6, "upper_mark_eV": -7.4}}, "states_at_the_fermi_level_per_eV_per_atom": 0.63, "mean_states_per_eV_per_atom_in_ranges_from_the_fermi_level": {"−1.5 to 0 eV": 0.45, "−0.3 to 0 eV": 0.64, "0 to 0.3 eV": 0.68, "0 to 1.5 eV": 0.9}, "shares_at_the_fermi_level_percent": {"Sr 4d": 56, "Au 5d": 2, "the rest": 42}, "states_at_the_fermi_level_per_eV_per_atom_of_its_element": {"Sr 4d": 0.7, "Au 5d": 0.043, "Zn 3d": 0.005}}, "structure": {"cell": {"a": 4.557, "b": 4.557, "c": 11.674}, "sites": [["Sr", "2a", 0, 0, 0], ["Sr", "2b", 0.5, 0, 0.2847], ["Au", "2a", 0, 0, 0.7041], ["Zn", "2b", 0.5, 0, 0.5833]], "relaxed_in": "r²SCAN", "starting_structure": "a calculated one from the Alexandria database"}, "ground_state": {"method": "r²SCAN", "program": "our DFT code", "energy_above_hull_meV_per_atom": 4, "magnetic_order": "none"}, "notes_on_the_results": {"notes": ["Within 1.5 eV of the Fermi level the density of states, per eV and atom and averaged over about 0.1 eV, is highest (1.05) at +0.95 eV. Within 1.5 eV of the Fermi level it is lowest (0.27) at the lower end of that range.", "The rest of the states lies in shells that aren't named, such as most elements' outer s, or in no orbital, as between the atoms. At the Fermi level it is so large that the named shells are a poor description. Most metals' empty p shells aren't projected on, so their neighbours' counts and shares take in part of that weight."]}, "run_times": {"this_property": ["Our DFT code, r²SCAN single point with density of states, 2 runs (4 atoms, 648 k-points, 3,840-point k-mesh for the density of states): 21 to 27 s each on 16 vCPUs (AMD EPYC).", "Of these, the runs added for the analysis of the shells (methods run: r²SCAN) used 5.6 vCPU-minutes.", "Of these, the runs added for the analysis of the Fermi level (methods run: r²SCAN) used 7.2 vCPU-minutes.", "A calculation may also rest on runs that weren't added for it."]}}